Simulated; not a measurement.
{"formula": "CaMoN2", "space_group": "P6_3/mmc", "property": "refractive index and optical absorption", "method": {"name": "r²SCAN by independent particles, moved to HSE06's gap, without excitons, local fields, phonons or spin–orbit coupling", "program": "dft", "known_error": "In our tests on 54 crystals with direct gaps over 1.2 eV, it missed the refractive index measured below the gap by 3% on average, while Abbe numbers were about a quarter too high, and absorption near the edge was often only half the measured."}, "caution": "The crystal's structure or ground state is in some doubt; see the notes after the results.", "structure": {"cell": {"a": 3.02, "c": 11.372}, "sites": [["Ca", "2a", 0, 0, 0], ["Mo", "2c", "1/3", "2/3", 0.25], ["N", "4f", "1/3", "2/3", 0.6401]], "relaxed_in": "r²SCAN", "starting_structure": "a guess, made by putting other elements into another crystal's structure, and relaxing or resizing it with learned potentials"}, "values": {"refractive_index_at_long_wavelengths": 3.43, "electronic_permittivity": 11.8, "refractive_index_at_589_nm": 4.17, "refractive_index_at_589_nm_by_polarisation": {"across c": 4.63, "along c": 3.06}, "birefringence_at_long_wavelengths": 0.814, "birefringence_at_589_nm": 1.567, "abbe_number": null, "onset_of_direct_absorption_at_1_per_μm_eV": 1.74, "onset_above_band_gap_eV": 1.27, "onset_of_direct_absorption_at_10_per_μm_eV": 2.22, "direct_absorption_at_589_nm_per_μm": 5.4, "efficiency_of_an_ideal_solar_cell_0.5_μm_thick_by_direct_absorption_percent": 3.7}, "ground_state": {"method": "r²SCAN", "program": "dft", "energy_above_hull_meV_per_atom": 0, "magnetic_order": "none"}, "notes_on_the_results": {"notes": ["Every transition is moved up by 0.57 eV, which makes the least direct gap 1.73 eV, as in HSE06. The band gap in HSE06 is 0.47 eV, and without phonons nothing is absorbed between the two.", "The transition across r²SCAN's least direct gap, at Γ, is allowed: its Kane energy 2|p|²/m is 4.59 eV, as a mean over polarisations (6.9 across c and 0.00 along c). That is summed over the 2 transitions within about 0.03 eV of the lowest.", "Some polarisation reaches 1 per μm at 1.73 eV, and at 2.57 eV all of them do, a spread of 0.84 eV. By axis, it is first reached at 1.73 eV across c and 2.57 eV along c.", "Up to 9 eV, the mean ε₂, smoothed, has peaks of 15 at 3.9 eV, 13 at 6.4 eV and 11 at 8.1 eV.", "Light of 589 nm lies above the direct gap, so the index there is the real part of a complex one, which we haven't tested and which can change fast with the wavelength. The mean index doesn't rise from 656 nm to 486, where it is 4.02 and 3.98, so it has no Abbe number.", "Sunlight (AM1.5G) offers 66.8 mA/cm² above the band gap of 0.47 eV, of which a film 500 nm thick on a mirror, with no reflection at its front, absorbs 21.1 by direct transitions. With only the radiative loss of a perfect absorber with that gap, a film's efficiency would be 3.7%. With so indirect a gap a real film also absorbs with a phonon's help, as silicon does, and could be far more efficient.", "The onsets share the error of HSE06's gap. In our tests on 27 semiconductors to which it gave under 1 eV, HSE06 missed the measured gap by 0.2 eV on average.", "The remaining notes are on the crystal's structure and ground state.", "In r²SCAN, a gap as narrow as this crystal's is often half the real one, or less."]}, "run_times": {"this_property": ["HSE06 single point with band energies (8 atoms, 243 k-points, bands at 2 k-points): 17 s on 16 vCPUs (AMD EPYC).", "HSE06 single point (8 atoms, 243 k-points): 18 s on 16 vCPUs (AMD EPYC).", "r²SCAN single point with independent-particle optics, 2 runs (8 atoms, 432 k-points): 8 s (1 k-point for the optics, 31 empty bands) and 3.4 min (42 empty bands) on 4 vCPUs (AMD EPYC).", "Together these used 23 vCPU-minutes."]}}